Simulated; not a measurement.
{"material": "amorphous Hf₇₈Al₂₂ oxide", "family": "amorphous high-κ oxides", "design": {"base": "Hf", "second": "Al", "second_percent": 22, "third": null, "third_percent": 0, "fourth": null, "fourth_percent": 0, "nitrogen": 0}, "nominal_atomic_percent": {"Al": 7.61, "Hf": 26.99, "O": 65.4}, "method": "One cell of this glass, which learned potentials quenched from the melt and DFT then relaxed. One cell's values scatter about the glass's. Springs kept the hot anions from pairing. So fast a quench leaves more disorder than a real glass has, and the composition may really crystallise or unmix. VASP then calculated the cells in r²SCAN+rVV10 at one k-point, without spin. A cell counts as relaxed if no force is over 0.15 eV/Å. A learned potential proposes how the ions follow a strain or a field, and directions in which it slides are pinned. That can leave one cell's modulus a fifth too high. The moduli are Voigt's averages, an upper bound. Neighbours are counted within 1.32 times the cation's usual distance to its three nearest anions, and their means are over the cations. The mean bond length averages each kind of bond's median. The formation energy is from the elements' crystals and molecules, whose runs had their own cutoff and k-meshes, with no correction. The electrons' responses are plain r²SCAN's. The spectrum is of independent electrons on a finer mesh, with the empty bands raised by HSE06's shift. Tauc's line is fitted where α is 30,000 to 200,000 per cm, and no gap is given where it ends well below the cells' lowest transitions. The index is at 633 nm, from ε∞ in a finite field, with that spectrum's dispersion.", "check_against_measurements": {"summary": "Against measurements on dense films and bulk glasses of oxides and oxynitrides, this method's mean error, and its root-mean-square error in a change, were: density 1% low and 5% (45 cases); Young's modulus 18% low and 21% (29 cases); index 1% high and 3% (34 cases); dielectric constant κ 3% low and 37% (76 cases); Tauc gap 13% low and 23% (31 cases, and 1 with no value). Over amorphous materials of all sorts, they were 1% high and 2% for 50 bond lengths, and 1% high and 13% for 53 coordination numbers. No formation energy or thermal conductivity was compared.", "properties": {"density": {"bar": "met", "least_change_taken_as_resolved": "12%"}, "Young's modulus": {"bar": "missed, with an error in a change of 21% (23% among films), against a bar of 11% and 64% for predicting no change", "least_change_taken_as_resolved": "26%"}, "refractive index": {"bar": "missed, with an error in a change of 4.1% among films, against a bar of 3.5% and 19% for predicting no change", "least_change_taken_as_resolved": "7%"}, "dielectric constant κ": {"bar": "missed, with an error in a change of 37% (45% among films), against a bar of 15% and 90% for predicting no change", "least_change_taken_as_resolved": "57%"}, "Tauc gap": {"bar": "missed, with an error in a change of 23%, against a bar of 9% and 39% for predicting no change", "least_change_taken_as_resolved": "26%"}, "mean bond length": {"bar": "missed, with an error in a change of 2.7% among films, against a bar of 2% and 22% for predicting no change", "least_change_taken_as_resolved": "4%"}, "mean coordination number": {"bar": "missed, with an error in a change of 13% (15% among films), against a bar of 10% and 69% for predicting no change", "least_change_taken_as_resolved": "17%"}}}, "atoms_in_the_cell": {"Al": 8, "Hf": 27, "O": 66}, "density_g_per_cm3": 8.514, "youngs_modulus_gpa": 156.409, "mean_coordination": 6.2, "mean_bond_length_angstrom": 2.066, "formation_energy_ev_per_atom": -3.627, "static_dielectric_constant": 18.182, "refractive_index": 2.032, "tauc_gap_ev": 5.556, "bulk_modulus_gpa": 120.61, "shear_modulus_gpa": 60.913, "electronic_dielectric_constant": 4.02, "hse06_gap_between_levels_at_gamma_ev": 5.267, "failures": [], "structure_from_the_learned_potential": {"cubic_cell_side_angstrom": 10.609, "positions_angstrom": {"Al": [[7.306, 10.083, 0.673], [8.111, 10.197, 8.123], [6.442, 8.254, 9.163], [4.096, 7.942, 5.252], [7.236, 7.913, 6.105], [3.174, 7.892, 8.185], [9.332, 4.656, 2.384], [1.629, 4.731, 1.736]], "Hf": [[7.8, 1.898, 2.531], [1.642, 3.026, 6.96], [2.972, 0.414, 3.11], [0.363, 10.419, 8.587], [4.07, 4.916, 9.828], [0.37, 5.18, 8.916], [2.762, 0.098, 6.266], [10.38, 0.003, 1.435], [5.274, 4.885, 6.216], [9.862, 5.668, 5.829], [1.95, 2.539, 10.088], [5.773, 1.966, 8.368], [0.171, 2.248, 3.97], [8.558, 7.498, 3.239], [6.022, 10.555, 5.644], [8.931, 7.61, 10.56], [4.084, 9.74, 10.301], [1.546, 7.91, 0.146], [8.057, 2.374, 5.815], [7.695, 5.053, 8.267], [4.624, 4.158, 2.604], [5.006, 1.616, 0.997], [9.853, 9.72, 5.487], [1.484, 8.024, 3.35], [4.999, 7.601, 1.944], [2.294, 5.224, 5.123], [9.218, 2.584, 9.998]], "O": [[1.864, 1.657, 5.253], [5.708, 8.497, 5.329], [2.761, 4.804, 3.242], [4.722, 8.32, 8.864], [7.852, 9.344, 9.712], [4.877, 5.726, 1.186], [6.793, 6.206, 6.569], [9.758, 1.206, 5.647], [5.963, 8.712, 0.467], [9.498, 9.329, 7.496], [4.614, 0.671, 7.186], [8.663, 4.139, 6.563], [1.934, 9.722, 4.361], [4.214, 0.072, 4.712], [2.292, 9.192, 9.176], [5.767, 0.443, 9.919], [8.605, 8.96, 1.528], [7.485, 2.941, 8.985], [3.221, 8.675, 6.604], [7.225, 0.864, 7.169], [3.804, 6.34, 5.943], [1.397, 9.297, 1.702], [6.896, 8.914, 7.543], [6.467, 0.472, 1.905], [0.605, 3.84, 5.275], [0.958, 9.93, 6.701], [10.193, 8.751, 3.638], [4.136, 10.228, 1.725], [1.438, 6.581, 1.766], [9.445, 6.179, 7.739], [6.626, 7.503, 3.029], [8.54, 0.899, 0.654], [8.751, 3.327, 1.347], [1.221, 1.251, 2.49], [1.939, 1.248, 8.018], [8.977, 6.32, 1.54], [6.188, 3.165, 6.709], [3.483, 8.034, 0.632], [3.939, 2.162, 2.704], [0.408, 1.258, 10.507], [3.222, 1.029, 10.541], [0.951, 6.692, 4.797], [0.241, 3.095, 8.541], [0.338, 3.964, 2.691], [2.614, 6.491, 9.196], [3.087, 3.877, 0.854], [9.275, 0.891, 8.694], [9.112, 4.645, 9.638], [0.056, 6.809, 10.033], [5.454, 4.726, 4.255], [8.867, 7.499, 5.429], [9.464, 0.77, 3.067], [0.827, 4.201, 0.15], [7.864, 9.684, 5.221], [8.789, 3.054, 3.995], [10.482, 9.239, 10.284], [4.914, 2.963, 9.92], [6.162, 3.087, 1.821], [3.36, 3.805, 6.16], [6.792, 1.466, 4.492], [7.379, 6.787, 9.506], [2.685, 3.845, 8.717], [3.609, 7.729, 3.544], [1.134, 5.268, 7.017], [5.444, 5.114, 8.443], [9.042, 5.608, 3.87]]}}, "structure_relaxed_by_dft": {"cubic_cell_side_angstrom": 10.591, "positions_angstrom": {"Al": [[7.304, 10.056, 0.666], [8.098, 10.191, 8.11], [6.431, 8.239, 9.137], [4.093, 7.946, 5.231], [7.237, 7.913, 6.094], [3.159, 7.881, 8.154], [9.296, 4.645, 2.406], [1.611, 4.718, 1.73]], "Hf": [[7.787, 1.886, 2.541], [1.626, 3.029, 6.952], [2.955, 0.376, 3.069], [0.36, 10.41, 8.589], [4.054, 4.919, 9.823], [0.379, 5.17, 8.902], [2.756, 0.11, 6.245], [10.361, 10.583, 1.447], [5.262, 4.885, 6.198], [9.849, 5.666, 5.826], [1.968, 2.519, 10.07], [5.761, 1.979, 8.352], [0.181, 2.252, 3.961], [8.534, 7.493, 3.23], [6.01, 10.54, 5.627], [8.908, 7.578, 10.536], [4.082, 9.715, 10.268], [1.542, 7.898, 0.141], [8.057, 2.37, 5.813], [7.674, 5.027, 8.251], [4.604, 4.139, 2.588], [5.015, 1.582, 1.004], [9.863, 9.709, 5.476], [1.469, 8.007, 3.342], [4.98, 7.609, 1.93], [2.291, 5.217, 5.119], [9.22, 2.591, 9.995]], "O": [[1.856, 1.665, 5.24], [5.707, 8.487, 5.321], [2.747, 4.785, 3.237], [4.712, 8.289, 8.829], [7.853, 9.322, 9.689], [4.86, 5.716, 1.183], [6.798, 6.2, 6.556], [9.761, 1.219, 5.65], [5.959, 8.687, 0.441], [9.486, 9.329, 7.483], [4.608, 0.679, 7.161], [8.674, 4.125, 6.567], [1.891, 9.715, 4.36], [4.194, 0.045, 4.685], [2.285, 9.183, 9.15], [5.774, 0.438, 9.9], [8.583, 8.937, 1.523], [7.458, 2.928, 9.005], [3.208, 8.665, 6.577], [7.21, 0.872, 7.158], [3.807, 6.339, 5.915], [1.445, 9.303, 1.699], [6.885, 8.915, 7.526], [6.476, 0.446, 1.912], [0.611, 3.845, 5.264], [0.965, 9.917, 6.702], [10.17, 8.744, 3.591], [4.174, 10.158, 1.724], [1.438, 6.568, 1.759], [9.437, 6.177, 7.732], [6.599, 7.504, 3.024], [8.542, 0.891, 0.669], [8.736, 3.316, 1.359], [1.212, 1.253, 2.472], [1.948, 1.258, 8.02], [8.964, 6.304, 1.552], [6.21, 3.186, 6.711], [3.485, 7.999, 0.6], [3.916, 2.132, 2.682], [0.421, 1.239, 10.477], [3.213, 0.994, 10.557], [0.943, 6.683, 4.788], [0.228, 3.091, 8.521], [0.328, 3.962, 2.699], [2.59, 6.486, 9.172], [3.064, 3.878, 0.853], [9.251, 0.897, 8.691], [9.091, 4.64, 9.624], [0.053, 6.788, 10.024], [5.443, 4.715, 4.235], [8.869, 7.506, 5.417], [9.45, 0.763, 3.088], [0.793, 4.154, 0.156], [7.866, 9.685, 5.219], [8.775, 3.058, 3.992], [10.465, 9.216, 10.283], [4.851, 2.943, 9.899], [6.146, 3.068, 1.807], [3.363, 3.807, 6.171], [6.776, 1.477, 4.486], [7.363, 6.766, 9.476], [2.641, 3.876, 8.714], [3.588, 7.734, 3.533], [1.14, 5.265, 6.997], [5.422, 5.092, 8.424], [9.004, 5.6, 3.885]]}}, "run_times": ["melt and quench on the learned potential PET-MAD-S 1.6 (with VASP's single points, to correct its pressure), 5 runs (101 to 104 atoms): 5,111 to 7,971 s each on 4 vCPUs (AMD EPYC).", "r²SCAN+rVV10 relaxation in VASP, 6 runs (101 to 104 atoms): 282 to 773 s each on 16 vCPUs (AMD EPYC).", "r²SCAN response to a field in VASP, 4 runs (101 to 104 atoms): 739 to 1,654 s each on 16 vCPUs (AMD EPYC, Intel Xeon).", "r²SCAN+rVV10 force constants in VASP, 4 runs (101 to 104 atoms): 482 to 807 s each on 16 vCPUs (AMD EPYC, Intel Xeon).", "r²SCAN+rVV10 elastic constants in VASP, 6 runs (101 to 104 atoms): 769 to 1,185 s each on 16 vCPUs (AMD EPYC, Intel Xeon).", "HSE06 levels in VASP, 4 runs (101 to 104 atoms): 216 to 377 s each on 16 vCPUs (AMD EPYC, Intel Xeon).", "r²SCAN optical spectrum in VASP, 4 runs (101 to 104 atoms): 528 to 768 s each on 16 vCPUs (AMD EPYC, Intel Xeon).", "melt and quench on the learned potential PET-MAD-S 1.6 (104 atoms): 3,238 s on 4 vCPUs (Intel Xeon)."]}